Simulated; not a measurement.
{"formula": "LaF3", "space_group": "P-3c1", "property": "effective masses", "method": {"name": "r²SCAN without spin–orbit coupling or phonons, as the bare bands' conductivity masses, averaged over each edge's carriers at 300 K", "program": "The DFT code and BoltzTraP2 26.3.1", "known_error": "We have no test on bands as narrow as its electrons', whose masses depend strongly on the functional, and whose real carriers often hop as small polarons, while in our tests the holes' masses of nine semiconductors were 13% off HSE06's."}, "notes": ["A carrier's mass is the harmonic mean over directions.", "The distance to the next band is the least at one k-point, among the states within 0.1 eV of the edge.", "Values are capped at 50 mₑ. A heavier mass is only rough, and the interpolation's noise can make it far too light.", "The remaining notes are on the crystal's structure and ground state.", "The gap of a halide in r²SCAN is typically 25 to 35% too narrow, by our tests."], "structure": {"cell": {"a": 7.184, "c": 7.349}, "sites": [["La", "6f", 0.3419, 0, 0.25], ["F", "2a", 0, 0, 0.25], ["F", "4d", "1/3", "2/3", 0.1828], ["F", "12g", 0.0561, 0.3677, 0.9188]], "relaxed_in": "r²SCAN", "starting_structure": "a measured one from the Crystallography Open Database"}, "values": {"electron_mass_mₑ": "over 50", "electron_masses_by_direction_mₑ": {"in the ab plane": 46, "along c": "over 50"}, "electron_density_of_states_mass_mₑ": "over 50", "conduction_bottom_at": "Γ", "distance_to_the_next_conduction_band_eV": 0.0, "hole_mass_mₑ": 2.5, "hole_masses_by_direction_mₑ": {"in the ab plane": 7.9, "along c": 1.0}, "hole_density_of_states_mass_mₑ": 3.3, "effective_density_of_valence_states_at_300_K_per_cm3": 1.5e+20, "valence_top_at": "Γ", "distance_to_the_next_valence_band_eV": 0.02}, "ground_state": {"method": "r²SCAN", "program": "dft", "energy_above_hull_meV_per_atom": 0, "magnetic_order": "none"}, "notes_on_the_results": {"notes": ["Electrons, whose edge lies at Γ: 46.1 mₑ in the ab plane and 120 along c, with a harmonic mean of 58. Their density-of-states mass, with all bands and valleys, is 51 mₑ. Two bands meet at the edge."]}, "run_times": {"this_property": ["r²SCAN single point with band energies, 5 runs (24 atoms, 36 k-points): from 12 s (bands at 27 k-points) to 72 s (bands at 320 k-points) on 16 vCPUs (Intel Xeon), summing to 3.3 min.", "BoltzTraP2, band interpolation and Boltzmann transport (24 atoms, 40 bands, 235 irreducible k-points): 9 s on 4 vCPUs (AMD EPYC).", "Together these used 54 vCPU-minutes."]}}